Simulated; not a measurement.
{"material": "amorphous La₀.₆Y₀.₄O₁.₅ on 4H-SiC", "family": "amorphous insulators on GaN and silicon carbide", "design": {"channel": "4H-SiC", "host": "La", "guest": "Y", "share": 0.4, "nitrogen": 0}, "what": "one periodic stack of partly crystallised La₀.₆Y₀.₄O₁.₅ and 4H-SiC(0001), with two interfaces", "formula": "La20Y14C120H24O63Si120", "method": "Quenched from the melt with the learned potential PET-MAD, and partly relaxed in r²SCAN with the channel's inner planes held. The barriers use this stack's line-up, HSE06 edges for the channel, and dielectric-dependent PBE0 edges for the vibrating glass. The channel is two mirrored halves, whose backs are capped with hydrogen and face each other across a gap.", "check_against_measurements": {"summary": "Barriers for holes were compared with 18 photoemission values from three groups, mostly of simple oxides on GaN. A change of insulator within one group's values was 0.63 eV off, against 1.03 eV for predicting no change, but among the metal oxides alone it was hardly better than predicting no change. Barriers for electrons failed the same check (1.6 eV off, no better than no change), and oxynitrides, the interface's own dipole and the other properties are unchecked.", "properties": {"barrier for holes": {"bar": "missed, with an error in a change of 0.63 eV, where 0.5 was allowed and predicting no change gives 1.03", "least_change_taken_as_resolved": "0.65 eV"}}, "failed": {"barrier for electrons": "an error in a change of 1.63 eV, against a bar of 0.50 and 1.60 for predicting no change"}}, "known_limit": "Against 12 measured cases on GaN and SiC, ten of this method's conduction edges were within about 0.8 eV, as often high as low. MgO's was about 3 eV too low, and that of an oxide of Al and Ti 1.5 eV too high. So a change in the barrier for electrons between insulators was no better than predicting none.", "caveats": ["By our own rule, a cell is partly crystallised if its cations' strongest Bragg peak is over half a perfect crystal's. Glassy ones have 0.15 to 0.4 of it, and some lie between.", "The hybrid's gaps of these glasses can miss those of real films by about 2 eV either way. Silica's is 9.9 eV against a measured 8.9 (Afanas'ev and Stesmans, 2000), and MgO's barriers on GaN are 2.3 eV for holes and 0.1 for electrons, against a measured 1.2 and 2.8 (Supardan and colleagues, 2019)."], "caution": "Some of these results are doubtful; see the notes after them.", "quench_ps": 13.8, "partly_crystallised": true, "strongest_bragg_peak_of_the_cations": 0.526, "barriers_ev": {"electrons": -0.235, "holes": 2.395}, "r2scan_gap_at_one_k_point_ev": 1.498, "largest_force_left_ev_angstrom": 0.065, "structure_from_learned_potential": {"lattice_angstrom": [[9.228, 5.328, 0.0], [-9.228, 5.328, 0.0], [0.0, 0.0, 45.841]], "sites_fractional": [["Si", 0.9888, 0.4915, 0.5966], ["Si", 0.1639, 0.8266, 0.5988], ["Si", 0.0124, 0.0027, 0.5973], ["Si", 0.163, 0.337, 0.5975], ["Si", 0.3342, 0.6679, 0.5992], ["Si", 0.3348, 0.1729, 0.5975], ["Si", 0.499, 0.5024, 0.5983], ["Si", 0.6643, 0.8328, 0.5986], ["Si", 0.5001, 0.0026, 0.6], ["Si", 0.665, 0.3335, 0.5975], ["Si", 0.8357, 0.6738, 0.5973], ["Si", 0.8367, 0.1613, 0.598], ["C", 0.1639, 0.6612, 0.585], ["C", 0.3316, 0.0002, 0.5858], ["C", 0.1699, 0.1729, 0.5835], ["C", 0.3335, 0.5024, 0.5844], ["C", 0.4992, 0.8359, 0.5852], ["C", 0.5006, 0.3363, 0.584], ["C", 0.665, 0.6678, 0.5843], ["C", 0.8366, 0.9954, 0.5847], ["C", 0.6684, 0.166, 0.5852], ["C", 0.8289, 0.5021, 0.5836], ["C", 0.0044, 0.834, 0.5834], ["C", 0.9958, 0.3299, 0.5831], ["Si", 0.1663, 0.6657, 0.5434], ["Si", 0.3329, 0.9998, 0.5437], ["Si", 0.1673, 0.1679, 0.5427], ["Si", 0.3334, 0.5006, 0.5432], ["Si", 0.4998, 0.8339, 0.5435], ["Si", 0.5, 0.3341, 0.5428], ["Si", 0.6661, 0.6668, 0.5431], ["Si", 0.8338, 0.9989, 0.5432], ["Si", 0.6669, 0.1662, 0.5434], ["Si", 0.8323, 0.5004, 0.5427], ["Si", 0.001, 0.8334, 0.5427], ["Si", 0.9991, 0.3325, 0.5425], ["C", 0.1667, 0.5, 0.5293], ["C", 0.3333, 0.8333, 0.5293], ["C", 0.1667, 1.0, 0.5293], ["C", 0.3333, 0.3333, 0.5293], ["C", 0.5, 0.6667, 0.5293], ["C", 0.5, 0.1667, 0.5293], ["C", 0.6667, 0.5, 0.5293], ["C", 0.8333, 0.8333, 0.5293], ["C", 0.6667, 1.0, 0.5293], ["C", 0.8333, 0.3333, 0.5293], ["C", 0.0, 0.6667, 0.5293], ["C", 0.0, 0.1667, 0.5293], ["Si", 0.1667, 0.5, 0.488], ["Si", 0.3333, 0.8333, 0.488], ["Si", 0.1667, 1.0, 0.488], ["Si", 0.3333, 0.3333, 0.488], ["Si", 0.5, 0.6667, 0.488], ["Si", 0.5, 0.1667, 0.488], ["Si", 0.6667, 0.5, 0.488], ["Si", 0.8333, 0.8333, 0.488], ["Si", 0.6667, 1.0, 0.488], ["Si", 0.8333, 0.3333, 0.488], ["Si", 0.0, 0.6667, 0.488], ["Si", 0.0, 0.1667, 0.488], ["C", 0.1667, 0.6667, 0.4742], ["C", 0.3333, 0.0, 0.4742], ["C", 0.1667, 0.1667, 0.4742], ["C", 0.3333, 0.5, 0.4742], ["C", 0.5, 0.8333, 0.4742], ["C", 0.5, 0.3333, 0.4742], ["C", 0.6667, 0.6667, 0.4742], ["C", 0.8333, 0.0, 0.4742], ["C", 0.6667, 0.1667, 0.4742], ["C", 0.8333, 0.5, 0.4742], ["C", 0.0, 0.8333, 0.4742], ["C", 0.0, 0.3333, 0.4742], ["Si", 0.1667, 0.6667, 0.433], ["Si", 0.3333, 0.0, 0.433], ["Si", 0.1667, 0.1667, 0.433], ["Si", 0.3333, 0.5, 0.433], ["Si", 0.5, 0.8333, 0.433], ["Si", 0.5, 0.3333, 0.433], ["Si", 0.6667, 0.6667, 0.433], ["Si", 0.8333, 0.0, 0.433], ["Si", 0.6667, 0.1667, 0.433], ["Si", 0.8333, 0.5, 0.433], ["Si", 0.0, 0.8333, 0.433], ["Si", 0.0, 0.3333, 0.433], ["C", 1.0, 0.5, 0.4194], ["C", 0.1667, 0.8333, 0.4194], ["C", 0.0, 0.0, 0.4194], ["C", 0.1667, 0.3333, 0.4194], ["C", 0.3333, 0.6667, 0.4194], ["C", 0.3333, 0.1667, 0.4194], ["C", 0.5, 0.5, 0.4194], ["C", 0.6667, 0.8333, 0.4194], ["C", 0.5, 1.0, 0.4194], ["C", 0.6667, 0.3333, 0.4194], ["C", 0.8333, 0.6667, 0.4194], ["C", 0.8333, 0.1667, 0.4194], ["Si", 1.0, 0.5, 0.3781], ["Si", 0.1667, 0.8333, 0.3781], ["Si", 0.0, 0.0, 0.3781], ["Si", 0.1667, 0.3333, 0.3781], ["Si", 0.3333, 0.6667, 0.3781], ["Si", 0.3333, 0.1667, 0.3781], ["Si", 0.5, 0.5, 0.3781], ["Si", 0.6667, 0.8333, 0.3781], ["Si", 0.5, 1.0, 0.3781], ["Si", 0.6667, 0.3333, 0.3781], ["Si", 0.8333, 0.6667, 0.3781], ["Si", 0.8333, 0.1667, 0.3781], ["C", 0.1667, 0.6667, 0.3643], ["C", 0.3333, 0.0, 0.3643], ["C", 0.1667, 0.1667, 0.3643], ["C", 0.3333, 0.5, 0.3643], ["C", 0.5, 0.8333, 0.3643], ["C", 0.5, 0.3333, 0.3643], ["C", 0.6667, 0.6667, 0.3643], ["C", 0.8333, 0.0, 0.3643], ["C", 0.6667, 0.1667, 0.3643], ["C", 0.8333, 0.5, 0.3643], ["C", 0.0, 0.8333, 0.3643], ["C", 0.0, 0.3333, 0.3643], ["H", 0.1667, 0.6667, 0.341], ["H", 0.3333, 0.0, 0.341], ["H", 0.1667, 0.1667, 0.341], ["H", 0.3333, 0.5, 0.341], ["H", 0.5, 0.8333, 0.341], ["H", 0.5, 0.3333, 0.341], ["H", 0.6667, 0.6667, 0.341], ["H", 0.8333, 0.0, 0.341], ["H", 0.6667, 0.1667, 0.341], ["H", 0.8333, 0.5, 0.341], ["H", 0.0, 0.8333, 0.341], ["H", 0.0, 0.3333, 0.341], ["Si", 0.0012, 0.5015, 0.9995], ["Si", 0.1661, 0.834, 0.9987], ["Si", 0.9994, 0.0007, 0.9994], ["Si", 0.169, 0.334, 0.9988], ["Si", 0.3342, 0.6634, 0.9998], ["Si", 0.3352, 0.168, 0.9991], ["Si", 0.5022, 0.4993, 0.0002], ["Si", 0.665, 0.8327, 0.0045], ["Si", 0.4996, 0.0012, 0.9993], ["Si", 0.6698, 0.3398, 0.9994], ["Si", 0.8331, 0.6723, 0.0003], ["Si", 0.8306, 0.1678, 0.9988], ["C", 0.1684, 0.6678, 0.0131], ["C", 0.333, 0.9995, 0.0133], ["C", 0.1667, 0.1671, 0.0132], ["C", 0.334, 0.4987, 0.014], ["C", 0.4978, 0.8338, 0.0141], ["C", 0.5011, 0.3335, 0.014], ["C", 0.6662, 0.6669, 0.0151], ["C", 0.8335, 0.0027, 0.0138], ["C", 0.6663, 0.1685, 0.0132], ["C", 0.8362, 0.5051, 0.0137], ["C", 0.0014, 0.836, 0.0138], ["C", 0.9998, 0.3329, 0.0128], ["Si", 0.1668, 0.6669, 0.0544], ["Si", 0.3331, 0.9999, 0.0544], ["Si", 0.1669, 0.1669, 0.0544], ["Si", 0.3329, 0.4992, 0.0548], ["Si", 0.4994, 0.8334, 0.0553], ["Si", 0.5, 0.333, 0.0547], ["Si", 0.6665, 0.6665, 0.0557], ["Si", 0.8335, 0.0007, 0.0551], ["Si", 0.6665, 0.1672, 0.0544], ["Si", 0.834, 0.5009, 0.0546], ["Si", 0.0009, 0.834, 0.0547], ["Si", 0.9999, 0.3332, 0.0543], ["C", 0.1667, 0.5, 0.0685], ["C", 0.3333, 0.8333, 0.0685], ["C", 0.1667, 1.0, 0.0685], ["C", 0.3333, 0.3333, 0.0685], ["C", 0.5, 0.6667, 0.0685], ["C", 0.5, 0.1667, 0.0685], ["C", 0.6667, 0.5, 0.0685], ["C", 0.8333, 0.8333, 0.0685], ["C", 0.6667, 1.0, 0.0685], ["C", 0.8333, 0.3333, 0.0685], ["C", 0.0, 0.6667, 0.0685], ["C", 0.0, 0.1667, 0.0685], ["Si", 0.1667, 0.5, 0.1099], ["Si", 0.3333, 0.8333, 0.1099], ["Si", 0.1667, 1.0, 0.1099], ["Si", 0.3333, 0.3333, 0.1099], ["Si", 0.5, 0.6667, 0.1099], ["Si", 0.5, 0.1667, 0.1099], ["Si", 0.6667, 0.5, 0.1099], ["Si", 0.8333, 0.8333, 0.1099], ["Si", 0.6667, 1.0, 0.1099], ["Si", 0.8333, 0.3333, 0.1099], ["Si", 0.0, 0.6667, 0.1099], ["Si", 0.0, 0.1667, 0.1099], ["C", 0.1667, 0.6667, 0.1236], ["C", 0.3333, 0.0, 0.1236], ["C", 0.1667, 0.1667, 0.1236], ["C", 0.3333, 0.5, 0.1236], ["C", 0.5, 0.8333, 0.1236], ["C", 0.5, 0.3333, 0.1236], ["C", 0.6667, 0.6667, 0.1236], ["C", 0.8333, 0.0, 0.1236], ["C", 0.6667, 0.1667, 0.1236], ["C", 0.8333, 0.5, 0.1236], ["C", 0.0, 0.8333, 0.1236], ["C", 0.0, 0.3333, 0.1236], ["Si", 0.1667, 0.6667, 0.1648], ["Si", 0.3333, 0.0, 0.1648], ["Si", 0.1667, 0.1667, 0.1648], ["Si", 0.3333, 0.5, 0.1648], ["Si", 0.5, 0.8333, 0.1648], ["Si", 0.5, 0.3333, 0.1648], ["Si", 0.6667, 0.6667, 0.1648], ["Si", 0.8333, 0.0, 0.1648], ["Si", 0.6667, 0.1667, 0.1648], ["Si", 0.8333, 0.5, 0.1648], ["Si", 0.0, 0.8333, 0.1648], ["Si", 0.0, 0.3333, 0.1648], ["C", 1.0, 0.5, 0.1784], ["C", 0.1667, 0.8333, 0.1784], ["C", 0.0, 0.0, 0.1784], ["C", 0.1667, 0.3333, 0.1784], ["C", 0.3333, 0.6667, 0.1784], ["C", 0.3333, 0.1667, 0.1784], ["C", 0.5, 0.5, 0.1784], ["C", 0.6667, 0.8333, 0.1784], ["C", 0.5, 1.0, 0.1784], ["C", 0.6667, 0.3333, 0.1784], ["C", 0.8333, 0.6667, 0.1784], ["C", 0.8333, 0.1667, 0.1784], ["Si", 1.0, 0.5, 0.2197], ["Si", 0.1667, 0.8333, 0.2197], ["Si", 0.0, 0.0, 0.2197], ["Si", 0.1667, 0.3333, 0.2197], ["Si", 0.3333, 0.6667, 0.2197], ["Si", 0.3333, 0.1667, 0.2197], ["Si", 0.5, 0.5, 0.2197], ["Si", 0.6667, 0.8333, 0.2197], ["Si", 0.5, 1.0, 0.2197], ["Si", 0.6667, 0.3333, 0.2197], ["Si", 0.8333, 0.6667, 0.2197], ["Si", 0.8333, 0.1667, 0.2197], ["C", 0.1667, 0.6667, 0.2335], ["C", 0.3333, 0.0, 0.2335], ["C", 0.1667, 0.1667, 0.2335], ["C", 0.3333, 0.5, 0.2335], ["C", 0.5, 0.8333, 0.2335], ["C", 0.5, 0.3333, 0.2335], ["C", 0.6667, 0.6667, 0.2335], ["C", 0.8333, 0.0, 0.2335], ["C", 0.6667, 0.1667, 0.2335], ["C", 0.8333, 0.5, 0.2335], ["C", 0.0, 0.8333, 0.2335], ["C", 0.0, 0.3333, 0.2335], ["H", 0.1667, 0.6667, 0.2568], ["H", 0.3333, 0.0, 0.2568], ["H", 0.1667, 0.1667, 0.2568], ["H", 0.3333, 0.5, 0.2568], ["H", 0.5, 0.8333, 0.2568], ["H", 0.5, 0.3333, 0.2568], ["H", 0.6667, 0.6667, 0.2568], ["H", 0.8333, 0.0, 0.2568], ["H", 0.6667, 0.1667, 0.2568], ["H", 0.8333, 0.5, 0.2568], ["H", 0.0, 0.8333, 0.2568], ["H", 0.0, 0.3333, 0.2568], ["La", 0.0305, 0.1387, 0.7347], ["O", 0.0667, 0.5633, 0.8455], ["O", 0.5312, 0.7118, 0.9136], ["Y", 0.1639, 0.8482, 0.7517], ["O", 0.5046, 0.1103, 0.6982], ["O", 0.5017, 0.994, 0.9638], ["Y", 0.2931, 0.3302, 0.6629], ["O", 0.3344, 0.7988, 0.8774], ["La", 0.4459, 0.2801, 0.7268], ["La", 0.8172, 0.3609, 0.8584], ["O", 0.0457, 0.0094, 0.6323], ["O", 0.16, 0.8305, 0.9629], ["O", 0.8263, 0.3653, 0.9093], ["O", 0.8095, 0.3919, 0.8028], ["La", 0.2831, 0.5677, 0.8648], ["O", 0.8261, 0.6868, 0.9654], ["La", 0.5253, 0.1464, 0.8014], ["O", 0.0153, 0.6805, 0.7821], ["Y", 0.8135, 0.9733, 0.8038], ["Y", 0.4084, 0.2426, 0.867], ["Y", 0.0489, 0.5079, 0.7985], ["O", 0.1792, 0.0639, 0.8642], ["O", 0.3716, 0.065, 0.7569], ["O", 0.025, 0.1397, 0.7869], ["La", 0.7135, 0.5236, 0.6646], ["O", 0.6334, 0.0021, 0.7821], ["O", 0.1097, 0.6898, 0.7157], ["O", 0.0089, 0.1532, 0.9083], ["Y", 0.604, 0.185, 0.9321], ["La", 0.744, 0.9164, 0.9369], ["O", 0.3397, 0.6724, 0.6353], ["O", 0.8007, 0.0733, 0.8453], ["O", 0.6567, 0.3293, 0.6332], ["Y", 0.7225, 0.737, 0.7345], ["O", 0.3915, 0.9155, 0.8224], ["O", 0.1628, 0.8097, 0.6349], ["O", 0.4908, 0.4513, 0.6915], ["O", 0.2212, 0.1526, 0.6968], ["La", 0.1572, 0.8293, 0.8559], ["O", 0.521, 0.7529, 0.7166], ["O", 0.496, 0.5057, 0.6346], ["O", 0.514, 0.5058, 0.9656], ["O", 0.3458, 0.662, 0.9646], ["Y", 0.5008, 0.6714, 0.6688], ["O", 0.8446, 0.8436, 0.8993], ["La", 0.7152, 0.1935, 0.6656], ["Y", 0.3747, 0.5017, 0.9333], ["O", 0.6603, 0.7525, 0.7815], ["O", 0.7245, 0.5132, 0.8526], ["La", 0.3036, 0.008, 0.6635], ["O", 0.1085, 0.8011, 0.9046], ["O", 0.3346, 0.7748, 0.7598], ["La", 0.5544, 0.9725, 0.7334], ["O", 0.986, 0.997, 0.9642], ["La", 0.8656, 0.9504, 0.6625], ["Y", 0.5595, 0.9644, 0.8632], ["Y", 0.2475, 0.3103, 0.7964], ["O", 0.1534, 0.3455, 0.6327], ["O", 0.19, 0.5197, 0.9109], ["O", 0.6815, 0.3526, 0.9645], ["O", 0.6269, 0.0141, 0.9084], ["O", 0.2858, 0.3367, 0.7506], ["O", 0.7336, 0.735, 0.6867], ["O", 0.5771, 0.1806, 0.8523], ["O", 0.048, 0.4139, 0.754], ["O", 0.4099, 0.4377, 0.8844], ["La", 0.3308, 0.8068, 0.9285], ["O", 0.8085, 0.0706, 0.7078], ["O", 0.3412, 0.1892, 0.6336], ["O", 0.6561, 0.8297, 0.6348], ["O", 0.3346, 0.1639, 0.9641], ["O", 0.5324, 0.7525, 0.8438], ["O", 0.8432, 0.6965, 0.6324], ["La", 0.6488, 0.6641, 0.8741], ["O", 0.8396, 0.4197, 0.6898], ["O", 0.266, 0.5114, 0.6864], ["O", 0.9627, 0.8967, 0.7411], ["La", 0.8929, 0.488, 0.7358], ["O", 0.8423, 0.1417, 0.6336], ["Y", 0.9561, 0.0253, 0.8694], ["La", 0.7737, 0.6102, 0.8037], ["La", 0.1208, 0.5913, 0.6635], ["O", 0.4087, 0.1313, 0.9071], ["O", 0.8237, 0.1604, 0.963], ["La", 0.1659, 0.039, 0.9291], ["O", 0.9567, 0.4671, 0.6315], ["O", 0.8699, 0.8341, 0.8317], ["O", 0.0034, 0.5014, 0.9639], ["O", 0.1751, 0.3413, 0.9631], ["O", 0.2716, 0.5246, 0.8062], ["O", 0.6984, 0.5263, 0.7476], ["La", 0.9181, 0.6104, 0.9319], ["La", 0.2853, 0.5601, 0.735], ["O", 0.4987, 0.0131, 0.6361], ["Y", 0.001, 0.326, 0.9326], ["Y", 0.4566, 0.7706, 0.7992], ["O", 0.4082, 0.2777, 0.8169]]}, "structure_after_r2scan": {"lattice_angstrom": [[9.228, 5.328, 0.0], [-9.228, 5.328, 0.0], [0.0, 0.0, 45.841]], "sites_fractional": [["Si", 0.9885, 0.4913, 0.5965], ["Si", 0.1631, 0.8252, 0.5984], ["Si", 0.0119, 0.0021, 0.5971], ["Si", 0.1631, 0.3366, 0.5974], ["Si", 0.3345, 0.6668, 0.5989], ["Si", 0.3341, 0.1709, 0.5972], ["Si", 0.4985, 0.5004, 0.5978], ["Si", 0.6634, 0.8315, 0.5983], ["Si", 0.4993, 0.0011, 0.5996], ["Si", 0.6646, 0.3317, 0.5971], ["Si", 0.8351, 0.6733, 0.5969], ["Si", 0.8367, 0.1606, 0.5978], ["C", 0.1639, 0.6603, 0.5849], ["C", 0.331, 0.9988, 0.5857], ["C", 0.1695, 0.1721, 0.5835], ["C", 0.3334, 0.5014, 0.5843], ["C", 0.499, 0.8351, 0.585], ["C", 0.5001, 0.3344, 0.5838], ["C", 0.6643, 0.6667, 0.5842], ["C", 0.836, 0.9946, 0.5847], ["C", 0.6682, 0.1648, 0.585], ["C", 0.8286, 0.5015, 0.5836], ["C", 0.004, 0.8335, 0.5833], ["C", 0.9958, 0.3297, 0.5832], ["Si", 0.1663, 0.6653, 0.5433], ["Si", 0.3327, 0.9995, 0.5436], ["Si", 0.1672, 0.1678, 0.5427], ["Si", 0.3334, 0.5004, 0.5431], ["Si", 0.4997, 0.8337, 0.5434], ["Si", 0.4999, 0.3338, 0.5428], ["Si", 0.6659, 0.6665, 0.543], ["Si", 0.8338, 0.9986, 0.5432], ["Si", 0.667, 0.166, 0.5434], ["Si", 0.8322, 0.5003, 0.5427], ["Si", 0.0009, 0.8333, 0.5426], ["Si", 0.9991, 0.3323, 0.5426], ["C", 0.1667, 0.5, 0.5293], ["C", 0.3333, 0.8333, 0.5293], ["C", 0.1667, 1.0, 0.5293], ["C", 0.3333, 0.3333, 0.5293], ["C", 0.5, 0.6667, 0.5293], ["C", 0.5, 0.1667, 0.5293], ["C", 0.6667, 0.5, 0.5293], ["C", 0.8333, 0.8333, 0.5293], ["C", 0.6667, 1.0, 0.5293], ["C", 0.8333, 0.3333, 0.5293], ["C", 0.0, 0.6667, 0.5293], ["C", 0.0, 0.1667, 0.5293], ["Si", 0.1667, 0.5, 0.488], ["Si", 0.3333, 0.8333, 0.488], ["Si", 0.1667, 1.0, 0.488], ["Si", 0.3333, 0.3333, 0.488], ["Si", 0.5, 0.6667, 0.488], ["Si", 0.5, 0.1667, 0.488], ["Si", 0.6667, 0.5, 0.488], ["Si", 0.8333, 0.8333, 0.488], ["Si", 0.6667, 1.0, 0.488], ["Si", 0.8333, 0.3333, 0.488], ["Si", 0.0, 0.6667, 0.488], ["Si", 0.0, 0.1667, 0.488], ["C", 0.1667, 0.6667, 0.4742], ["C", 0.3333, 0.0, 0.4742], ["C", 0.1667, 0.1667, 0.4742], ["C", 0.3333, 0.5, 0.4742], ["C", 0.5, 0.8333, 0.4742], ["C", 0.5, 0.3333, 0.4742], ["C", 0.6667, 0.6667, 0.4742], ["C", 0.8333, 0.0, 0.4742], ["C", 0.6667, 0.1667, 0.4742], ["C", 0.8333, 0.5, 0.4742], ["C", 0.0, 0.8333, 0.4742], ["C", 0.0, 0.3333, 0.4742], ["Si", 0.1667, 0.6667, 0.433], ["Si", 0.3333, 0.0, 0.433], ["Si", 0.1667, 0.1667, 0.433], ["Si", 0.3333, 0.5, 0.433], ["Si", 0.5, 0.8333, 0.433], ["Si", 0.5, 0.3333, 0.433], ["Si", 0.6667, 0.6667, 0.433], ["Si", 0.8333, 0.0, 0.433], ["Si", 0.6667, 0.1667, 0.433], ["Si", 0.8333, 0.5, 0.433], ["Si", 0.0, 0.8333, 0.433], ["Si", 0.0, 0.3333, 0.433], ["C", 1.0, 0.5, 0.4194], ["C", 0.1667, 0.8333, 0.4194], ["C", 0.0, 0.0, 0.4194], ["C", 0.1667, 0.3333, 0.4194], ["C", 0.3333, 0.6667, 0.4194], ["C", 0.3333, 0.1667, 0.4194], ["C", 0.5, 0.5, 0.4194], ["C", 0.6667, 0.8333, 0.4194], ["C", 0.5, 1.0, 0.4194], ["C", 0.6667, 0.3333, 0.4194], ["C", 0.8333, 0.6667, 0.4194], ["C", 0.8333, 0.1667, 0.4194], ["Si", 1.0, 0.5, 0.3781], ["Si", 0.1667, 0.8333, 0.3781], ["Si", 0.0, 0.0, 0.3781], ["Si", 0.1667, 0.3333, 0.3781], ["Si", 0.3333, 0.6667, 0.3781], ["Si", 0.3333, 0.1667, 0.3781], ["Si", 0.5, 0.5, 0.3781], ["Si", 0.6667, 0.8333, 0.3781], ["Si", 0.5, 1.0, 0.3781], ["Si", 0.6667, 0.3333, 0.3781], ["Si", 0.8333, 0.6667, 0.3781], ["Si", 0.8333, 0.1667, 0.3781], ["C", 0.1667, 0.6667, 0.3643], ["C", 0.3333, 0.0, 0.3643], ["C", 0.1667, 0.1667, 0.3643], ["C", 0.3333, 0.5, 0.3643], ["C", 0.5, 0.8333, 0.3643], ["C", 0.5, 0.3333, 0.3643], ["C", 0.6667, 0.6667, 0.3643], ["C", 0.8333, 0.0, 0.3643], ["C", 0.6667, 0.1667, 0.3643], ["C", 0.8333, 0.5, 0.3643], ["C", 0.0, 0.8333, 0.3643], ["C", 0.0, 0.3333, 0.3643], ["H", 0.1667, 0.6667, 0.341], ["H", 0.3333, 0.0, 0.341], ["H", 0.1667, 0.1667, 0.341], ["H", 0.3333, 0.5, 0.341], ["H", 0.5, 0.8333, 0.341], ["H", 0.5, 0.3333, 0.341], ["H", 0.6667, 0.6667, 0.341], ["H", 0.8333, 0.0, 0.341], ["H", 0.6667, 0.1667, 0.341], ["H", 0.8333, 0.5, 0.341], ["H", 0.0, 0.8333, 0.341], ["H", 0.0, 0.3333, 0.341], ["Si", 0.0012, 0.5011, 0.9994], ["Si", 0.1666, 0.8337, 0.9987], ["Si", 0.0012, 1.0, 0.9993], ["Si", 0.1686, 0.3333, 0.9987], ["Si", 0.3332, 0.6619, 0.9998], ["Si", 0.3349, 0.1679, 0.999], ["Si", 0.5007, 0.4984, 0.0003], ["Si", 0.6646, 0.8317, 0.0096], ["Si", 0.4998, 0.0019, 0.9993], ["Si", 0.669, 0.3395, 0.9992], ["Si", 0.8339, 0.6723, 0.0001], ["Si", 0.8298, 0.1685, 0.9986], ["C", 0.1685, 0.6674, 0.0129], ["C", 0.3333, 0.9996, 0.0131], ["C", 0.1666, 0.1669, 0.0131], ["C", 0.3334, 0.4982, 0.0139], ["C", 0.4979, 0.8334, 0.0138], ["C", 0.5008, 0.3334, 0.0138], ["C", 0.6661, 0.666, 0.0151], ["C", 0.8328, 0.0015, 0.0131], ["C", 0.666, 0.1686, 0.0131], ["C", 0.8358, 0.5048, 0.0133], ["C", 0.0017, 0.8354, 0.0137], ["C", 0.9995, 0.3323, 0.0125], ["Si", 0.1665, 0.6664, 0.0543], ["Si", 0.3332, 0.0003, 0.0543], ["Si", 0.1672, 0.1667, 0.0543], ["Si", 0.3323, 0.4986, 0.0547], ["Si", 0.4986, 0.8332, 0.0558], ["Si", 0.4995, 0.3326, 0.0546], ["Si", 0.6665, 0.6655, 0.0562], ["Si", 0.834, 0.001, 0.0556], ["Si", 0.6664, 0.1677, 0.0544], ["Si", 0.8342, 0.501, 0.0544], ["Si", 0.0014, 0.8338, 0.0546], ["Si", 0.9997, 0.3333, 0.0542], ["C", 0.1667, 0.5, 0.0685], ["C", 0.3333, 0.8333, 0.0685], ["C", 0.1667, 1.0, 0.0685], ["C", 0.3333, 0.3333, 0.0685], ["C", 0.5, 0.6667, 0.0685], ["C", 0.5, 0.1667, 0.0685], ["C", 0.6667, 0.5, 0.0685], ["C", 0.8333, 0.8333, 0.0685], ["C", 0.6667, 1.0, 0.0685], ["C", 0.8333, 0.3333, 0.0685], ["C", 0.0, 0.6667, 0.0685], ["C", 0.0, 0.1667, 0.0685], ["Si", 0.1667, 0.5, 0.1099], ["Si", 0.3333, 0.8333, 0.1099], ["Si", 0.1667, 1.0, 0.1099], ["Si", 0.3333, 0.3333, 0.1099], ["Si", 0.5, 0.6667, 0.1099], ["Si", 0.5, 0.1667, 0.1099], ["Si", 0.6667, 0.5, 0.1099], ["Si", 0.8333, 0.8333, 0.1099], ["Si", 0.6667, 1.0, 0.1099], ["Si", 0.8333, 0.3333, 0.1099], ["Si", 0.0, 0.6667, 0.1099], ["Si", 0.0, 0.1667, 0.1099], ["C", 0.1667, 0.6667, 0.1236], ["C", 0.3333, 0.0, 0.1236], ["C", 0.1667, 0.1667, 0.1236], ["C", 0.3333, 0.5, 0.1236], ["C", 0.5, 0.8333, 0.1236], ["C", 0.5, 0.3333, 0.1236], ["C", 0.6667, 0.6667, 0.1236], ["C", 0.8333, 0.0, 0.1236], ["C", 0.6667, 0.1667, 0.1236], ["C", 0.8333, 0.5, 0.1236], ["C", 0.0, 0.8333, 0.1236], ["C", 0.0, 0.3333, 0.1236], ["Si", 0.1667, 0.6667, 0.1648], ["Si", 0.3333, 0.0, 0.1648], ["Si", 0.1667, 0.1667, 0.1648], ["Si", 0.3333, 0.5, 0.1648], ["Si", 0.5, 0.8333, 0.1648], ["Si", 0.5, 0.3333, 0.1648], ["Si", 0.6667, 0.6667, 0.1648], ["Si", 0.8333, 0.0, 0.1648], ["Si", 0.6667, 0.1667, 0.1648], ["Si", 0.8333, 0.5, 0.1648], ["Si", 0.0, 0.8333, 0.1648], ["Si", 0.0, 0.3333, 0.1648], ["C", 1.0, 0.5, 0.1784], ["C", 0.1667, 0.8333, 0.1784], ["C", 0.0, 0.0, 0.1784], ["C", 0.1667, 0.3333, 0.1784], ["C", 0.3333, 0.6667, 0.1784], ["C", 0.3333, 0.1667, 0.1784], ["C", 0.5, 0.5, 0.1784], ["C", 0.6667, 0.8333, 0.1784], ["C", 0.5, 1.0, 0.1784], ["C", 0.6667, 0.3333, 0.1784], ["C", 0.8333, 0.6667, 0.1784], ["C", 0.8333, 0.1667, 0.1784], ["Si", 1.0, 0.5, 0.2197], ["Si", 0.1667, 0.8333, 0.2197], ["Si", 0.0, 0.0, 0.2197], ["Si", 0.1667, 0.3333, 0.2197], ["Si", 0.3333, 0.6667, 0.2197], ["Si", 0.3333, 0.1667, 0.2197], ["Si", 0.5, 0.5, 0.2197], ["Si", 0.6667, 0.8333, 0.2197], ["Si", 0.5, 1.0, 0.2197], ["Si", 0.6667, 0.3333, 0.2197], ["Si", 0.8333, 0.6667, 0.2197], ["Si", 0.8333, 0.1667, 0.2197], ["C", 0.1667, 0.6667, 0.2335], ["C", 0.3333, 0.0, 0.2335], ["C", 0.1667, 0.1667, 0.2335], ["C", 0.3333, 0.5, 0.2335], ["C", 0.5, 0.8333, 0.2335], ["C", 0.5, 0.3333, 0.2335], ["C", 0.6667, 0.6667, 0.2335], ["C", 0.8333, 0.0, 0.2335], ["C", 0.6667, 0.1667, 0.2335], ["C", 0.8333, 0.5, 0.2335], ["C", 0.0, 0.8333, 0.2335], ["C", 0.0, 0.3333, 0.2335], ["H", 0.1667, 0.6667, 0.2568], ["H", 0.3333, 0.0, 0.2568], ["H", 0.1667, 0.1667, 0.2568], ["H", 0.3333, 0.5, 0.2568], ["H", 0.5, 0.8333, 0.2568], ["H", 0.5, 0.3333, 0.2568], ["H", 0.6667, 0.6667, 0.2568], ["H", 0.8333, 0.0, 0.2568], ["H", 0.6667, 0.1667, 0.2568], ["H", 0.8333, 0.5, 0.2568], ["H", 0.0, 0.8333, 0.2568], ["H", 0.0, 0.3333, 0.2568], ["La", 0.0298, 0.1287, 0.7344], ["O", 0.0668, 0.5598, 0.8449], ["O", 0.5316, 0.7104, 0.9132], ["Y", 0.1703, 0.8446, 0.7515], ["O", 0.5049, 0.1024, 0.6983], ["O", 0.5026, 0.9915, 0.9636], ["Y", 0.291, 0.323, 0.6625], ["O", 0.3395, 0.7975, 0.8776], ["La", 0.4476, 0.2737, 0.7265], ["La", 0.8189, 0.3575, 0.8581], ["O", 0.0459, 0.0103, 0.6323], ["O", 0.1614, 0.831, 0.9627], ["O", 0.8277, 0.3652, 0.9092], ["O", 0.8114, 0.386, 0.8029], ["La", 0.2838, 0.5651, 0.8651], ["O", 0.824, 0.6884, 0.9651], ["La", 0.5285, 0.141, 0.8016], ["O", 0.0168, 0.6751, 0.7813], ["Y", 0.8139, 0.9652, 0.8038], ["Y", 0.4127, 0.2398, 0.8671], ["Y", 0.0502, 0.5022, 0.7978], ["O", 0.1809, 0.0654, 0.8641], ["O", 0.3793, 0.0593, 0.7569], ["O", 0.0246, 0.1323, 0.787], ["La", 0.7163, 0.5195, 0.6635], ["O", 0.6331, 0.9942, 0.7823], ["O", 0.1177, 0.698, 0.7138], ["O", 0.9989, 0.1424, 0.9088], ["Y", 0.6096, 0.1829, 0.9323], ["La", 0.7515, 0.9165, 0.9362], ["O", 0.3413, 0.6707, 0.6351], ["O", 0.804, 0.0688, 0.845], ["O", 0.6554, 0.325, 0.6329], ["Y", 0.7222, 0.73, 0.7342], ["O", 0.3888, 0.9082, 0.8222], ["O", 0.1612, 0.8065, 0.6346], ["O", 0.4908, 0.4405, 0.691], ["O", 0.2174, 0.1461, 0.6968], ["La", 0.1623, 0.8296, 0.8557], ["O", 0.5193, 0.7458, 0.7157], ["O", 0.4953, 0.5018, 0.6343], ["O", 0.5166, 0.5099, 0.9657], ["O", 0.3481, 0.6619, 0.9645], ["Y", 0.5007, 0.6648, 0.6678], ["O", 0.8439, 0.8377, 0.8994], ["La", 0.7117, 0.187, 0.6648], ["Y", 0.3756, 0.5005, 0.9336], ["O", 0.6587, 0.7445, 0.7813], ["O", 0.7184, 0.5038, 0.8518], ["La", 0.2997, 0.0011, 0.6631], ["O", 0.1087, 0.7987, 0.9042], ["O", 0.3314, 0.7623, 0.7601], ["La", 0.5549, 0.9642, 0.7331], ["O", 0.9871, 0.9972, 0.9641], ["La", 0.8643, 0.943, 0.6619], ["Y", 0.5631, 0.961, 0.8637], ["Y", 0.2461, 0.2997, 0.7971], ["O", 0.1556, 0.3476, 0.6326], ["O", 0.1895, 0.5146, 0.9107], ["O", 0.6807, 0.3508, 0.9642], ["O", 0.6394, 0.0167, 0.908], ["O", 0.2881, 0.3286, 0.7517], ["O", 0.7333, 0.7272, 0.6868], ["O", 0.5781, 0.1731, 0.8523], ["O", 0.0491, 0.4125, 0.7529], ["O", 0.4094, 0.433, 0.8847], ["La", 0.3314, 0.8055, 0.9288], ["O", 0.8067, 0.0578, 0.7082], ["O", 0.3403, 0.1851, 0.6334], ["O", 0.6545, 0.827, 0.6346], ["O", 0.3343, 0.1652, 0.9638], ["O", 0.535, 0.7496, 0.8436], ["O", 0.8416, 0.6974, 0.6322], ["La", 0.6492, 0.6588, 0.8738], ["O", 0.8397, 0.4146, 0.6893], ["O", 0.2663, 0.5038, 0.6864], ["O", 0.9609, 0.8869, 0.7413], ["La", 0.9017, 0.4954, 0.7343], ["O", 0.8422, 0.1397, 0.6334], ["Y", 0.9562, 0.0191, 0.8693], ["La", 0.7772, 0.6039, 0.8032], ["La", 0.1237, 0.5862, 0.6629], ["O", 0.4118, 0.1229, 0.9067], ["O", 0.8219, 0.1589, 0.9627], ["La", 0.1676, 0.0368, 0.9293], ["O", 0.9555, 0.4689, 0.6315], ["O", 0.8712, 0.8278, 0.8321], ["O", 0.0042, 0.5002, 0.9636], ["O", 0.1753, 0.3404, 0.9629], ["O", 0.2703, 0.5147, 0.8069], ["O", 0.6988, 0.5193, 0.7476], ["La", 0.9189, 0.6093, 0.9323], ["La", 0.2897, 0.5505, 0.7349], ["O", 0.4974, 0.0105, 0.6358], ["Y", 0.0006, 0.3227, 0.9328], ["Y", 0.4566, 0.7647, 0.7994], ["O", 0.4074, 0.2672, 0.8171]]}, "definitions": "The barrier for holes is the channel's valence edge less the insulator's, and that for electrons is the insulator's conduction edge less the channel's. By our own rule, the glass's valence edge passes over one filled level for every 20 anions, which in oxides usually puts it 0.2 to 0.7 eV under the highest, and with nitrogen can put it further. Its conduction edge passes over up to as many empty levels that are spread over fewer than ten atoms.", "notes_on_the_results": {"caveats": ["Half or more of this design's stacks partly crystallised, so its mean barriers aren't those of a wholly amorphous insulator."]}, "run_times": ["r²SCAN and HSE06 on the channel's crystal (8 atoms): 8 s on 16 vCPUs (Intel Xeon).", "melt, quench and vibrations of the glass with PET-MAD, 6 runs (95 atoms): 1,026 to 1,241 s each on 4 vCPUs (AMD EPYC, Intel Xeon).", "r²SCAN relaxation of the glass in the DFT code, 6 runs (95 atoms): 117 to 526 s each on 16 vCPUs (AMD EPYC).", "levels of the glass in the DFT code, once with HSE06 and twice with dielectric-dependent PBE0, 6 runs (95 atoms): 269 to 451 s each on 16 vCPUs (AMD EPYC).", "melt and quench of the insulator on the channel with PET-MAD, 10 runs (265 atoms): 1,168 to 1,535 s each on 16 vCPUs (AMD EPYC).", "r²SCAN relaxation of the stack in the DFT code, 10 runs (361 atoms): 256 to 738 s each on 16 vCPUs (AMD EPYC, Intel Xeon)."]}